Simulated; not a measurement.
{"formula": "MnZn", "space_group": "P4/nmm", "property": "orbital make-up of the electronic states", "method": {"name": "r²SCAN, with Löwdin's projections of the states", "program": "our DFT code", "known_error": "In our tests on 61 crystals, our DFT code and VASP agreed within 0.05 eV on a centre and 1 point on a share nine times in ten, but another choice of orbitals often changes a share by 10 to 60% of itself, and typically moves a centre by 0.1 eV, or by 0.3 for an early metal's d and 0.7 for a metal's p."}, "notes": ["Our DFT code projects the states on free atoms' orbitals, made orthogonal by Löwdin's method, and our own script averages over energy, so counts and shares are approximate.", "A shell's centre is the mean energy of the middle 80% of its filled states, over all its element's atoms, and its marks are the means around their 10% and 90% points. Its count includes its share of the bonds, so a formally empty shell has one too.", "In our tests against measurement (in arXiv:1505.05245 and arXiv:2007.11150), r²SCAN put the d states of Zn and Cd 1.6 to 3.2 eV too high.", "Energies are from the Fermi level, and states are counted down to −12 eV, or −17 for Zn 3d. A shell may have gaps between its marks, so its centre is a mean and needn't be a level. Weight in a distant band can pull a mark far out, and the centre too.", "Densities of states are of both spins, and are converged to about 5%, except beside narrow peaks and in dips. Those at the Fermi level are averaged over about 0.1 eV, so beside a steep edge they take in its tail.", "The remaining notes are on the crystal's structure and ground state.", "r²SCAN can give a metal moments that are too large, or that the real one lacks, and can choose the wrong order.", "r²SCAN's large moments on Mn made several metals' volumes over 5% too large in our tests."], "caution": "Some of these results are doubtful; see the notes after them.", "structure": {"origin_choice": 2, "cell": {"a": 2.875, "c": 6.918}, "sites": [["Mn", "2c", 0.25, 0.25, 0.126], ["Zn", "2c", 0.25, 0.25, 0.6215]], "relaxed_in": "r²SCAN", "starting_structure": "a calculated one from the Open Quantum Materials Database"}, "values": {"filled_shells": {"Mn 3d": {"electrons_per_atom": 5.7, "centre_eV": -3.26, "lower_mark_eV": -4.5, "upper_mark_eV": -1.3}, "Zn 3d": {"electrons_per_atom": 10.0, "centre_eV": -7.74, "lower_mark_eV": -8.3, "upper_mark_eV": -7.2}}, "states_at_the_fermi_level_per_eV_per_atom": 0.4, "mean_states_per_eV_per_atom_in_ranges_from_the_fermi_level": {"−1.5 to 0 eV": 0.44, "−0.3 to 0 eV": 0.45, "0 to 0.3 eV": 0.42, "0 to 1.5 eV": 0.6}, "shares_at_the_fermi_level_percent": {"Mn 3d": 58, "Zn 3d": 1, "the rest": 41}, "states_at_the_fermi_level_per_eV_per_atom_of_its_element": {"Mn 3d": 0.46, "Zn 3d": 0.008}}, "ground_state": {"method": "r²SCAN", "program": "our DFT code", "energy_above_hull_meV_per_atom": 48, "magnetic_order": "antiferromagnetic"}, "notes_on_the_results": {"notes": ["Within 1.5 eV of the Fermi level the density of states, per eV and atom and averaged over about 0.1 eV, is highest (0.87) at +0.45 eV. Within 1.5 eV of the Fermi level it is lowest (0.33) at −0.85 eV.", "The rest of the states lies in shells that aren't named, such as most elements' outer s, or in no orbital, as between the atoms. At the Fermi level it is so large that the named shells are a poor description. Most metals' empty p shells aren't projected on, so their neighbours' counts and shares take in part of that weight.", "The remaining notes are on the crystal's structure and ground state.", "The crystal lies 48 meV per atom above another structure of this formula, a measured one (COD 1522571) in space group Pm-3m."]}, "run_times": {"this_property": ["Our DFT code, r²SCAN single point with density of states (4 atoms, 720 k-points, 5,290-point k-mesh for the density of states, spin-polarised): 58 s on 4 vCPUs (AMD EPYC)."]}}